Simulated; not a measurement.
{"formula": "Ag2Te3", "space_group": "Immm", "property": "optical response and colour of a metal", "method": {"name": "r²SCAN+rVV10", "program": "dft", "known_error": "In our tests on 21 metals, its reflectance near 633 nm missed the measured one by 4 percentage points in the median, but by 19 to 28 in copper, TiN and AuAl₂, and in an earlier test by 38 in VN."}, "notes": ["The spectrum is that of independent particles, without local fields or spin–orbit coupling. The free electrons' damping isn't calculated, but taken as 0.1 eV. The transitions between bands are smeared by 0.1 eV, and their lifetimes, which would smooth peaks and dips, are left out.", "r²SCAN+rVV10 puts the filled d bands of Ag too high, so any transitions from them begin too low, in a true metal by some tenths of an eV.", "The lowest plasmon is taken as the first energy at which ε₁ rises through zero with an ε₂ under 2, or under 5 if that zero is sharp. The strongest peak of energy loss can lie far higher."], "values": {"unscreened_plasma_energy_of_free_electrons_eV": 6.24, "least_unscreened_plasma_energy_over_polarisations_eV": 0.91, "polarisation_of_plasmon_and_onset": "along a", "lowest_plasmon_eV": 3.05, "interband_onset_eV": null, "width_of_clear_window_above_plasmon_eV": 0.0, "reflectance_percent": {"450 nm": 55, "550 nm": 69, "633 nm": 71, "650 nm": 71}, "permittivity_at_633_nm": {"ε1": -7.2, "ε2": 2.9}, "interband_ε2": {"0.5 eV": 44, "0.75 eV": 32, "1 eV": 12, "1.25 eV": 6.6, "1.5 eV": 4.6, "2 eV": 2.3, "3 eV": 2.5, "5 eV": 5.4}, "plasmonic_quality_−ε1/ε2_at_633_nm": 2.5, "colour_CIELAB": {"L*": 86, "a*": -3, "b*": 12, "C*": 12}, "sunlight_absorbed_by_an_opaque_piece_percent": 33, "daylight_through_a_10_nm_film_percent": 49, "width_of_hyperbolic_range_eV": 2.67, "absorption_of_a_small_sphere_in_water_um2_per_um3": {"400 to 700 nm": 34, "700 to 1350 nm": 1.3}, "mean_interband_ε2_from_800_to_2500_nm": 18}, "structure": {"cell": {"a": 3.206, "b": 8.689, "c": 10.132}, "sites": [["Ag", "4g", 0, 0.2742, 0], ["Te", "2b", 0, 0.5, 0.5], ["Te", "4j", 0.5, 0, 0.3083]], "relaxed_in": "r²SCAN+rVV10", "starting_structure": "a calculated one from the Alexandria database"}, "ground_state": {"method": "r²SCAN+rVV10", "program": "dft", "energy_above_hull_meV_per_atom": 97, "magnetic_order": "none"}, "notes_on_the_results": {"notes": ["A reflectance is a flat surface's at normal incidence, and the colour is that of its mirror reflection in daylight. They and ε are means over polarisations. The film is free-standing, and the sunlight is AM1.5G. The sphere is far smaller than the wavelength, and a value for a range is a mean over photon energy.", "The crystal is so anisotropic that the film is calculated from the whole tensor of ε, and not from its mean. The film's value is the daylight that passes through flat grains which are much wider than the wavelength, averaged over all their orientations, for unpolarised light that falls face on. A single crystal 10 nm thick would pass 32 to 63%, depending on its orientation. A film whose grains are far smaller than its thickness would pass 47%, by Bruggeman's effective medium. We haven't tested either model of the grains against a measured film, and grains of a size between them can give a value outside both.", "The free electrons' plasma energy is 6.24 eV (8.5 along a, 0.9 along b and 6.6 along c). The plasmon is given for light polarised along a, where the crystal conducts best. With the transitions between bands, the lowest plasmon lies at 3.05 eV, where that polarisation's ε₁ rises through zero and ε₂, with the free electrons' part, is 2.7. With such a loss a zero counts only if its width is under a fifth of its energy, and this one's width is 0.50 eV. By axis, the lowest plasmons are: 3.05 eV along a, none under 8 eV (a zero at 0.25 eV is too damped) along b and 3.21 eV along c.", "Up to 8 eV, the mean ε₂ of the transitions between bands has a local peak of 14 at 3.7 eV. For light polarised along a, the ε₂ of the transitions between bands is already over 1 at 0.3 eV, the lowest energy that is looked at, so no onset is given. But it falls under 1 higher up. Counting only energies below 5 eV, it stays there longest from 1.76 eV, and that stretch ends at 2.36 eV. It is over 1 at the plasmon, so no clear window, in which it would stay under 1, opens there.", "At 633 nm, by axis, ε is −15 + 1.8i along a, 10 + 2.6i along b and −17 + 4.3i along c. Depending on the polarisation, it reflects 94% along a, 29% along b and 89% along c, a contrast of 66 points by the unrounded values.", "Between 0.5 and 5 eV, a small sphere of it in water absorbs with its most prominent peak at 2.76 eV, where its cross-section for each volume is 92 μm² per μm³ and ε is −3.0 + 2.0i for the polarisation that absorbs most. The sphere's plasmon needs ε₁ near −3.5 and a small ε₂.", "From 0.33 eV to 3.00 eV the crystal is hyperbolic: ε₁ is negative for one polarisation and positive for another, and in both larger in size than ε₂. The loss matters least at 1.04 eV, where ε is −70 + 9.3i along a, 9.6 + 1.6i along b and −67 + 30i along c. Its lower end is set by the positive ε₁, and just beyond it ε is 3.5 + 3.8i along b. Its upper end is set by the negative ε₁, and just beyond it ε is −2.0 + 2.0i along c."]}, "run_times": {"this_property": ["r²SCAN+rVV10 single point with independent-particle optics (5 atoms, 640 k-points, 160-point k-mesh for the optics, 83 bands, k·p interpolation between the k-points): 63 s on 4 vCPUs (AMD EPYC)."]}}